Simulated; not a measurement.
{"formula": "ZrO2", "space_group": "Pca2_1", "property": "point defect", "of": {"defect": "interstitial P"}, "method": {"name": "HSE06 supercell at one k-point, with the atoms relaxed from where r²SCAN left them after a search in PBEsol, and corrected for its size, with r²SCAN's changes of energy in a larger supercell of 192 atoms", "program": "VASP 6.6.1, with our DFT code for the band gap and the permittivities, and pydefect 0.10.1 for the correction", "known_error": "This sort of defect wasn't checked systematically, but donors' levels deeper than 0.1 eV were 0.3 eV from measured ones on average, and anion vacancies' 0.5 eV; those tests had no larger supercell and no relaxation in the hybrid. This method failed a later check on impurities of many sorts, though it would have passed without the cases in Ge. It missed 11 of 52 measured levels, and we allowed at most a fifth. With each missed one put at a band edge, it was off by 17% of the gap on average, and a guess of mid-gap by 24%. That leaves out 54 more, which it hadn't settled or hadn't been run for. Of the 33 in hosts other than Ge it missed 2, and was off by 9%, against that guess's 24%."}, "notes": ["Charges from +5 to −3 were calculated, in a supercell of 96 atoms whose images lie 10.6 Å apart. There, at one mean-value k-point, away from Γ, VASP relaxed 54 defect structures with PBEsol, and then, with r²SCAN, the best at each charge that the defect held. A relaxation stops, often at its first step in the second functional, once it is predicted to gain under 4 meV more in the first or 8 meV in the second, and that gain is counted. One that runs out of steps may have up to 50 meV left. The size correction (after Kumagai and Oba) uses a static permittivity of 22 to 28 by axis.", "Only its likeliest places were calculated, so a lower one may have been missed. Only the nearest neighbours are listed, so longer bonds may be left out.", "The remaining notes are on the crystal's structure and ground state.", "The gap in r²SCAN is typically 20 to 30% too narrow, by our tests."], "caution": "Some of these results are doubtful; see the notes after them.", "structure": {"cell": {"a": 5.287, "b": 5.073, "c": 5.098}, "sites": [["Zr", "4a", 0.0306, 0.2336, 0], ["O", "4a", 0.1342, 0.4323, 0.3582], ["O", "4a", 0.2294, 0.9637, 0.7512]], "relaxed_in": "r²SCAN", "starting_structure": "a calculated one from the Materials Project"}, "values": {"host_band_gap_eV": 5.51, "stable_charges": [5, 3, 1, -1, -3], "transition_levels": [{"charges": "+5/+3", "above_valence_band_eV": 2.65, "below_conduction_band_eV": 2.85}, {"charges": "+3/+1", "above_valence_band_eV": 3.39, "below_conduction_band_eV": 2.12}, {"charges": "+1/-1", "above_valence_band_eV": 3.93, "below_conduction_band_eV": 1.57}, {"charges": "-1/-3", "above_valence_band_eV": 4.1, "below_conduction_band_eV": 1.41}]}, "ground_state": {"method": "r²SCAN", "program": "our DFT code", "energy_above_hull_meV_per_atom": 17, "magnetic_order": "none"}, "notes_on_the_results": {"notes": ["VASP then relaxed the perfect cell and nine of the defect's structures in HSE06, on the same lattice. The perfect cell's atoms moved by up to 0.02 Å, which gained 0.04 eV, and the defect's structures were given the same moves beforehand. The valence-band top is the perfect cell's highest level, moved by r²SCAN's step from its k-point to the true top. The gap of 5.51 eV is HSE06's by our DFT code on r²SCAN's structure, plus the 0.01 eV by which relaxing widened it at the cell's k-point.", "With r²SCAN, VASP also relaxed the states that are stable or nearly so in a larger supercell, of 192 atoms whose images lie 14.4 Å apart, and corrected them likewise. That changed their energies by +0.44 eV at +5, +0.30 eV at +4, +0.12 eV at +3, +0.01 eV at +2, −0.03 eV at +1, −0.05 eV at 0, −0.06 eV at −1, −0.27 eV at −2 and −0.53 eV at −3. HSE06 wasn't run in that cell, and its energies at those charges are given the same changes. A still larger cell might move a level by up to as much again, either way.", "As the Fermi level rises through the gap, the defect's charge goes from +5 to +3, then +1, then −1, then −3. (+5/+3) lies 2.65 eV above the valence-band top and 2.85 eV below the conduction-band bottom. It takes more than one electron at once (negative U), and there the charge +4 lies 0.94 eV higher. (+3/+1) lies 3.39 eV above the valence-band top and 2.12 eV below the conduction-band bottom. It takes more than one electron at once (negative U), and there the charge +2 lies 0.69 eV higher. (+1/−1) lies 3.93 eV above the valence-band top and 1.57 eV below the conduction-band bottom. It takes more than one electron at once (negative U), and there the charge 0 lies 0.62 eV higher. (−1/−3) lies 4.10 eV above the valence-band top and 1.41 eV below the conduction-band bottom. It takes more than one electron at once (negative U), and there the charge −2 lies 0.68 eV higher.", "Counting from the valence-band top, the study from r²SCAN's energies, in HSE06's gap of 5.50 eV on r²SCAN's structure, has (+5/+3) at 2.57 eV; (+3/+1) at 3.29 eV; (+1/−1) at 3.80 eV; (−1/−3) at 4.06 eV.", "At a charge of −3, it has 6 Zr at 2.46 to 2.79 Å and 8 O at 2.48 to 2.94 Å, and 2 O atoms have moved 0.8 to 1.0 Å away from it. At a charge of −1, it has 1 O at 1.69 Å. At a charge of +1, it has 2 O at 1.66 Å. At a charge of +3, it has 3 O at 1.60 Å. At a charge of +5, it has 5 O at 1.58 to 1.68 Å.", "The defect's own relaxation in HSE06 gained 0.05 eV at +5, 0.05 eV at +4, 0.03 eV at +3, 0.05 eV at +2, 0.04 eV at +1, 0.04 eV at 0, 0.03 eV at −1, 0.02 eV at −2 and 0.09 eV at −3.", "At a charge of +5 the correction for the cell's size is 2.5 eV. It takes the charge as a point, and hasn't been tested here at so high a charge, so what rests on that state is less sure than usual.", "HSE06 often makes so wide a gap too narrow, by a few tenths of an eV or, in the widest, by over 2 eV, so levels may lie further from one edge or both than is given, and one just inside the true gap may be missed.", "The functionals r²SCAN, HSE06 and DD-RSH-CAM agree that this defect can turn positive (a donor level) or negative (an acceptor level), and that it is stable at a charge of +5, +3, +1, −1 and −3. A level counts here however deep it is, and needn't dope the crystal. Of the levels that can be compared, (+5/+3) differs most: r²SCAN, HSE06 and DD-RSH-CAM put it 47%, 48% and 52% of the way up their gaps, and differ by 5% of the gap. These results aren't independent: each hybrid starts from r²SCAN's structures and spins and tries no other charge, and r²SCAN takes HSE06's band edges.", "Across a series of dopants between the atoms in this crystal, r²SCAN and HSE06 agree on the trend of the levels that both give as values. Among 10 dopants, 40 pairs of those levels have the same charges and lie at least 5% of the gap apart in some functional, and both put 40 of these pairs in the same order. That leaves out any level that one of them doesn't settle, on which they may agree less. On whether a dopant can turn positive, negative, both or neither anywhere in the gap, they agree for 10 of the 10 whose stable charges both give. DD-RSH-CAM has too few of those levels to be compared.", "The remaining notes are on the crystal's structure and ground state.", "The crystal lies 17 meV per atom above another structure of this formula, a measured one (COD 2300296) in space group P2_1/c."]}, "run_times": {"this_property": ["Our DFT code, r²SCAN single point (12 atoms, 72 k-points): 4 s on 4 vCPUs (AMD EPYC).", "Our DFT code, HSE06 single point with band energies (12 atoms, 36 k-points, bands at 8 k-points): 55 s on 16 vCPUs (Intel Xeon).", "Our DFT code, r²SCAN single point with band energies (12 atoms, 128 k-points, bands at 4 k-points): 6 s on 4 vCPUs (AMD EPYC).", "Our DFT code, r²SCAN DFPT Γ-point phonons, permittivity and Born charges with their ground state (12 atoms, 72 k-points, further k-points of its own for the field's response): 13 s on 16 vCPUs (AMD EPYC).", "pydefect, finite-size charge corrections, 75 runs: 2 to 4 s each on 4 vCPUs, summing to 3.9 min.", "Its runs, timed or not, include those on the perfect crystal, and the semilocal search for the defect's structures."]}}